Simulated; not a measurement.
{"formula": "CuFe3Cr8S16", "space_group": "P-4m2", "property": "electric field gradients and quadrupole couplings", "method": {"name": "r²SCAN", "program": "dft", "known_error": "In our tests on 74 crystals, none a known magnet or with a U, 83 quadrupole couplings lay typically 10% from the measured ones, but small ones can be far off, and in four salts with nearly degenerate d orbitals Fe's Mössbauer splittings were mostly 1.6 to 3 times too large."}, "notes": ["The gradients are for atoms at rest. Vzz is the tensor's principal value of largest size. A coupling is the size of eQVzz/h, for the isotope's tabulated quadrupole moment Q (Stone, IAEA, INDC(NDS)-0833, 2021). A site's number counts its element's sites in the structure's order.", "The gradients are those of the magnetic state, whose order, uneven filling of the orbitals or slight distortion can give a site a gradient or an asymmetry that the structure's symmetry forbids. Where it makes a site's atoms differ, the largest is given. An NQR line leaves out the hyperfine field of that order, which would split it.", "The remaining notes are on the crystal's structure and ground state.", "Without a U, r²SCAN can turn an insulating sulfide or selenide with moments into a metal, as r²SCAN did GaV₄S₈ in our tests, though most such metals had no gap in HSE06 either.", "r²SCAN can give a metal moments that are too large, or that the real one lacks, and can choose the wrong order."], "caution": "Some of these results are doubtful; see the notes after them.", "values": {"sites": {"Cu": {"Vzz_1e21_V_per_m2": -0.09, "asymmetry": 0.0, "Vzz_axis": "along c", "isotope": "63Cu", "quadrupole_coupling_size_MHz": 0.466, "highest_NQR_line_MHz": 0.233}, "Fe1": {"Vzz_1e21_V_per_m2": 13.0, "asymmetry": 0.0}, "Fe2": {"Vzz_1e21_V_per_m2": -7.05, "asymmetry": 0.02}, "Cr1": {"Vzz_1e21_V_per_m2": -0.81, "asymmetry": 0.58, "isotope": "53Cr", "quadrupole_coupling_size_MHz": 2.93, "highest_NQR_line_MHz": 1.54}, "Cr2": {"Vzz_1e21_V_per_m2": 0.82, "asymmetry": 0.86, "isotope": "53Cr", "quadrupole_coupling_size_MHz": 2.99, "highest_NQR_line_MHz": 1.67}, "S1": {"Vzz_1e21_V_per_m2": 1.41, "asymmetry": 0.12, "isotope": "33S", "quadrupole_coupling_size_MHz": 2.36, "highest_NQR_line_MHz": 1.18}, "S2": {"Vzz_1e21_V_per_m2": 0.78, "asymmetry": 0.62, "isotope": "33S", "quadrupole_coupling_size_MHz": 1.3, "highest_NQR_line_MHz": 0.692}, "S3": {"Vzz_1e21_V_per_m2": 1.19, "asymmetry": 0.5, "isotope": "33S", "quadrupole_coupling_size_MHz": 2.0, "highest_NQR_line_MHz": 1.04}, "S4": {"Vzz_1e21_V_per_m2": 1.53, "asymmetry": 0.35, "isotope": "33S", "quadrupole_coupling_size_MHz": 2.56, "highest_NQR_line_MHz": 1.31}}}, "structure": {"cell": {"a": 7.029, "c": 9.934}, "sites": [["Cu", "1a", 0, 0, 0], ["Fe", "1c", 0.5, 0.5, 0.5], ["Fe", "2g", 0, 0.5, 0.2479], ["Cr", "4j", 0.2496, 0, 0.3722], ["Cr", "4k", 0.2459, 0.5, 0.8749], ["S", "4j", 0.2342, 0, 0.6172], ["S", "4j", 0.2664, 0, 0.1323], ["S", "4k", 0.2314, 0.5, 0.6335], ["S", "4k", 0.2664, 0.5, 0.1164]], "relaxed_in": "r²SCAN", "starting_structure": "a calculated one from the Materials Project"}, "ground_state": {"method": "r²SCAN", "program": "dft", "energy_above_hull_meV_per_atom": 0, "magnetic_order": "ferrimagnetic"}, "notes_on_the_results": {"notes": ["By Löwdin's projections, Cu's d orbitals hold 9.73 electrons, and dxy + dx²−y² − (dxz + dyz)/2 − dz² is −0.01, with z along the axis of Vzz. These counts move charge from anions to cations, so they compare only between sites with like neighbours, and to about 0.03 electron. A positive imbalance makes Vzz more positive, but uneven p orbitals, which aren't counted, often outweigh it.", "At Fe1, Fe2, Cr1, Cr2, S1, S2, S3 and S4, a coarser mesh of k-points may change the gradient by up to a quarter, or by 0.04 × 10²¹ V/m² where it is small.", "Where the asymmetry is near 1, Vzz's sign and axis say little."]}, "run_times": {"this_property": ["r²SCAN single point with electric field gradients, 2 runs (28 atoms, spin-polarised): 2.1 min (108 k-points) and 2.7 min (216 k-points) on 16 vCPUs (AMD EPYC).", "r²SCAN single point (28 atoms, 200 k-points, spin-polarised): 2.7 min on 16 vCPUs (AMD EPYC).", "Together these used 2.0 vCPU-hours."]}}